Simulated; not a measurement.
{"formula": "Ca7NbSi4O17F", "space_group": "Pc", "property": "point defect", "of": {"defect": "Nb vacancy"}, "method": {"name": "r²SCAN supercell at one k-point, searched from several starting structures in PBEsol, corrected for its size, and set against HSE06's band edges", "program": "VASP 6.6.1, with our DFT code for the band edges and the permittivity, and pydefect 0.10.1 for the correction"}, "notes": ["Charges from +3 to −5 were calculated, in a supercell of 120 atoms whose images lie 10.9 Å apart. There, at one mean-value k-point, away from Γ, VASP relaxed 86 defect structures with PBEsol, and then, with r²SCAN, the best at each charge that the defect held. A relaxation stops, often at its first step in the second functional, once it is predicted to gain under 4 meV more in the first or 8 meV in the second, and that gain is counted. One that runs out of steps may have up to 50 meV left. The size correction (after Kumagai and Oba) uses a static permittivity of 9.5 to 13.3 by axis.", "Only the nearest neighbours are listed, so longer bonds may be left out.", "The remaining notes are on the crystal's structure and ground state.", "In a wide-gap oxide of Ti, V, Nb, Ta, Mo or W, the gap in r²SCAN is typically 0 to 15% below the measured edge of absorption, by our tests."], "caution": "Some of these results are doubtful; see the notes after them.", "values": {"stable_charges": null, "transition_levels": null}, "structure": {"cell": {"a": 7.382, "b": 10.436, "c": 10.824, "beta": 109.7}, "sites": [["Ca", "2a", 0, 0.1197, 0], ["Ca", "2a", 0.1358, 0.3345, 0.7345], ["Ca", "2a", 0.2054, 0.1479, 0.3773], ["Ca", "2a", 0.3299, 0.3643, 0.152], ["Ca", "2a", 0.5132, 0.1294, 0.9783], ["Ca", "2a", 0.647, 0.3466, 0.7478], ["Ca", "2a", 0.7135, 0.1677, 0.3908], ["Nb", "2a", 0.8258, 0.3603, 0.1271], ["Si", "2a", 0.0321, 0.4321, 0.4495], ["Si", "2a", 0.3347, 0.0535, 0.6924], ["Si", "2a", 0.4492, 0.4458, 0.4323], ["Si", "2a", 0.8959, 0.0581, 0.7018], ["O", "2a", 0.0158, 0.2805, 0.4687], ["O", "2a", 0.0565, 0.2629, 0.1862], ["O", "2a", 0.1131, 0.0306, 0.6942], ["O", "2a", 0.2602, 0.4733, 0.4776], ["O", "2a", 0.3155, 0.002, 0.5481], ["O", "2a", 0.3912, 0.2021, 0.727], ["O", "2a", 0.4181, 0.4694, 0.8011], ["O", "2a", 0.4561, 0.0348, 0.3138], ["O", "2a", 0.4541, 0.2974, 0.3941], ["O", "2a", 0.6244, 0.4877, 0.5627], ["O", "2a", 0.6418, 0.271, 0.1788], ["O", "2a", 0.7518, 0.2797, 0.9635], ["O", "2a", 0.7622, 0.0058, 0.5608], ["O", "2a", 0.8745, 0.2091, 0.7253], ["O", "2a", 0.9067, 0.4871, 0.3052], ["O", "2a", 0.9031, 0.0236, 0.3302], ["O", "2a", 1.0053, 0.4953, 0.0756], ["F", "2a", 0.233, 0.2528, 0.9564]], "relaxed_in": "r²SCAN", "starting_structure": "a measured one from the Crystallography Open Database"}, "ground_state": {"method": "r²SCAN", "program": "our DFT code", "energy_above_hull_meV_per_atom": 0, "magnetic_order": "none"}, "notes_on_the_results": {"notes": ["The band edges are HSE06's, by our DFT code, 5.6 eV apart. Aligned by the mean electrostatic potential, HSE06's valence-band top lies 0.78 eV below r²SCAN's, and its conduction-band bottom 0.45 eV above r²SCAN's, whose gap is 4.36 eV with the supercell's settings. Unless it is said below, a deep level stays put while those edges move, so its depth changes by that edge's shift.", "The defect's levels aren't settled, since at a charge of −3 a run didn't finish or didn't settle.", "The study goes on without counting those runs of the defect, so none of the numbers below is settled. As the Fermi level rises through the gap, the defect's charge goes from +3 to +2, then +1, then 0, then −1, then −2, then −4, then −5. (+3/+2) lies 0.16 eV above the valence-band top and 5.43 eV below the conduction-band bottom. (+2/+1) lies 0.55 eV above the valence-band top and 5.04 eV below the conduction-band bottom. (+1/0) lies 0.86 eV above the valence-band top and 4.72 eV below the conduction-band bottom. (0/−1) lies 2.28 eV above the valence-band top and 3.31 eV below the conduction-band bottom. (−1/−2) lies 3.31 eV above the valence-band top and 2.27 eV below the conduction-band bottom. (−2/−4) lies 3.71 eV above the valence-band top and 1.88 eV below the conduction-band bottom. It takes more than one electron at once, but there the charge −3 lies 0.01 eV higher, so near that a negative U isn't shown. (−4/−5) lies 4.24 eV above the valence-band top and 1.34 eV below the conduction-band bottom.", "At a charge of −5, its 6 nearest O (at first 1.87 to 2.25 Å away) move by 0.2 to 0.9 Å outwards. At a charge of −4, with one unpaired electron and 64% of the atoms' spin on one O, its 6 nearest O (at first 1.87 to 2.25 Å away) move by 0.2 to 0.7 Å outwards. At a charge of −2, with one unpaired electron and 88% of the atoms' spin on two O, one O atom nearby moves 1.5 Å, and then has 1 O at 1.36 Å, while 2 other O atoms move 0.8 Å. At a charge of −1, one O atom nearby moves 1.9 Å, into the empty site, and then has 2 O at 1.46 Å. At a charge of 0, with one unpaired electron and 95% of the atoms' spin on three O, one O atom nearby moves 1.9 Å, into the empty site, and then has 2 O at 1.36 Å.", "Formation energy, not settled: 5.21 eV with the Fermi level in mid-gap (4.15 eV at the valence-band top and −4.95 eV at the conduction-band bottom), under the conditions of growth that favour the defect most, with a chemical potential, counted from the element at 0 K, of −8.26 eV for Nb, in equilibrium with O₂ gas at 1000 K and 1 bar, solid Ca₈Si₅O₁₈ from the Materials Project, solid Ca₄Si₂O₇F₂ from the Materials Project and solid Ca₂SiO₄ from the Materials Project. Under the conditions that favour it least, it costs 7.75 eV more. Where the energy is below zero, the defect would form until it had moved the Fermi level.", "At a charge of 0 the defect can capture an electron from the conduction-band bottom, which frees 3.31 eV. Its luminescence isn't settled, since its levels aren't, so these numbers are only for information. The atoms then move, by 2.7 amu^½ Å in mass-weighted distance, and give 1.38 eV to phonons, so the emission peaks at 1.93 eV. Of that relaxation, 0.40 eV is the correction for the cell's size, mostly for the ions' polarisation beyond it. The motion and its forces are only those within the cell. By the forces that set off that motion, the phonons' mean energy is 92 meV, and so the Huang–Rhys factor is 15. That makes the band 0.84 eV wide at half its height in the cold, and 0.86 eV at 300 K. The two states' parabolas cross 0.68 eV up, which is the classical barrier to capture without light. Any error in HSE06's gap passes into these energies.", "At a charge of 0 and −3 at least one starting structure didn't settle, or rearranged the whole cell, and is left out. At a charge of −3 or above, the vacancy's holes can bond the anions around it in many ways. So further starting structures brought those anions together, or moved one towards the empty site. The most promising new structures, if any, were also relaxed in r²SCAN, and count where it finds them clearly lower. A still lower one isn't ruled out. That near the valence-band top, and at so high a charge, (+3/+2) may not lie in the gap at all, given the error of the correction for the cell's size. At a charge of −5 the correction for the cell's size is 4.7 eV. It takes the charge as a point, and hasn't been tested here at so high a charge, so what rests on that state is less sure than usual."], "on_the_method": {"known_error": "This sort of defect wasn't checked systematically, but donors' levels deeper than 0.1 eV were 0.4 eV from measured ones on average, and anion vacancies' 0.6 eV; formation energies were 0.5 eV off for Schottky and Frenkel pairs, nearly all in halides, and a like calculation of neutral oxygen vacancies was 0.8 eV off."}}, "run_times": {"this_property": ["Our DFT code, r²SCAN single point (60 atoms, 20 k-points): 20 s on 16 vCPUs (AMD EPYC).", "Our DFT code, HSE06 single point with band energies (60 atoms, 6 k-points, bands at 3 k-points): 11 min on 16 vCPUs (AMD EPYC).", "Our DFT code, r²SCAN single point with band energies (60 atoms, 36 k-points, bands at 4 k-points): 36 s on 16 vCPUs (AMD EPYC).", "Our DFT code, r²SCAN DFPT Γ-point phonons, permittivity and Born charges with their ground state (60 atoms, 20 k-points, further k-points of its own for the field's response): 9.6 min on 16 vCPUs (AMD EPYC).", "pydefect, finite-size charge corrections, 97 runs: 2 to 4 s each on 4 vCPUs, summing to 4.5 min.", "Its runs, timed or not, include those on the perfect crystal, and any on an element, but not those behind its hull of competing phases."]}}